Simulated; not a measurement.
{"formula": "Y5HfRh6", "space_group": "Immm", "property": "relaxed structure and formation energy", "method": {"name": "r²SCAN", "program": "dft", "known_error": "On alloys and other crystals with few anions or none in our tests, it missed measured formation enthalpies by 0.05 eV per atom and volumes by 1.5% on average. Its competing phases and elements may have used any of our builds. Put on one zero, their energies agreed within 0.13 meV per atom in nine of ten, but about one magnetic run in fifty ended in another state."}, "notes": ["A learned potential took the relaxation's first steps, and DFT finished it. No distortion of lower symmetry was looked for, except any that an order of spins or orbitals brings, so the crystal may be unstable against one.", "The values with spin–orbit coupling rest on a further run, with no atom moved. All the others leave it out.", "The hull is built from a list of measured and predicted phases of these elements, in the same method. Most of those were relaxed by a learned potential and then loosely by DFT, which in a few left the potential's cell as it was.", "In our tests the cohesive energies of 22 transition metals missed by 0.4 eV per atom on average, and a compound carries its elements' errors in proportion.", "The states at the Fermi level are averaged over about 0.1 eV.", "A label such as Y1 counts that element's sites, in the structure's order.", "The formation energy is relative to hcp Y (ferromagnetic in r²SCAN, unlike the real metal; the moments lower that metal by about 40 meV per Y atom), hcp Hf and fcc Rh.", "Our list of phases has no other structure of this formula, so none was compared."], "values": {"formation_energy_eV_per_atom": -0.876, "energy_above_hull_meV_per_atom": 10, "cohesive_energy_eV_per_atom": 5.84, "band_gap_eV": 0.0, "states_at_fermi_level_per_eV_per_atom": 0.52, "unenhanced_sommerfeld_coefficient_mJ_per_K2_per_mol_of_atoms": 1.23, "density_g_per_cm3": 8.81, "volume_Å3_per_atom": 19.47, "magnetic_order": "none", "formation_energy_with_spin_orbit_eV_per_atom": -0.876, "band_gap_with_spin_orbit_eV": 0.0, "states_at_fermi_level_with_spin_orbit_per_eV_per_atom": 0.52, "dimensions_of_bonding": 3, "is_polar": false, "nearest_neighbours_Å": {"Hf–Rh": 2.8, "Y–Rh": 2.88}, "neighbours": {"Y1": "8 Rh (4 at 2.89 and 4 at 3.01 Å), 4 Y at 3.38 Å and 2 Hf at 3.40 Å", "Y2": "8 Rh (2 at 2.88, 4 at 2.90 and 2 at 3.06 Å), 4 Y (2 at 3.38 and 2 at 3.40 Å) and 2 Hf at 3.39 Å", "Y3": "8 Rh (4 at 2.98, 2 at 3.00 and 2 at 3.01 Å) and 6 Y (4 at 3.38 and 2 at 3.40 Å)", "Hf": "8 Rh (4 at 2.80 and 4 at 2.86 Å) and 6 Y (4 at 3.39 and 2 at 3.40 Å)", "Rh1": "2 Hf at 2.86 Å, 6 Y (2 at 2.88 and 4 at 3.01 Å) and 5 Rh (1 at 3.15 and 4 at 3.30 Å)", "Rh2": "1 Hf at 2.80 Å, 7 Y at 2.89 to 3.06 Å and 3 Rh (1 at 3.26 and 2 at 3.30 Å)"}, "lowest_mixture_of_other_formulas": [{"formula": "YRh", "space_group": "Pm-3m", "share_of_atoms": 0.833, "formation_energy_eV_per_atom": -0.874, "structure_is_from": "the Materials Project"}, {"formula": "HfRh", "space_group": "Cmcm", "share_of_atoms": 0.167, "formation_energy_eV_per_atom": -0.946, "structure_is_by_analogy": true}], "energy_above_that_mixture_meV_per_atom": 10}, "structure": {"cell": {"a": 4.78, "b": 6.805, "c": 14.369}, "sites": [["Y", "2a", 0, 0, 0], ["Y", "4i", 0, 0, 0.3324], ["Y", "4j", 0.5, 0, 0.1661], ["Hf", "2d", 0.5, 0, 0.5], ["Rh", "4h", 0, 0.2315, 0.5], ["Rh", "8l", 0, 0.2603, 0.1587]], "relaxed_in": "r²SCAN", "before_relaxation": {"source": "a calculated one from the Alexandria database", "space_group": "Immm", "cell": {"a": 4.763, "b": 6.998, "c": 14.273}, "sites": [["Y", "2a", 0, 0, 0], ["Y", "4i", 0, 0, 0.3317], ["Y", "4j", 0.5, 0, 0.1652], ["Hf", "2d", 0.5, 0, 0.5], ["Rh", "4h", 0, 0.2303, 0.5], ["Rh", "8l", 0, 0.261, 0.1592]]}}, "notes_on_the_results": {"notes": ["The relaxed crystal is itself among the listed phases, one from Alexandria.", "No lower state came from starting with parallel or opposed spins. The first, coarse run had moments, which died in the relaxation."]}, "run_times": {"relaxation_and_ground_state": ["The learned potential PET-MAD, first guess at the structure, which DFT may not use (12 atoms): 10 s on 4 vCPUs (AMD EPYC).", "r²SCAN single point, 9 runs (12 atoms): from 8 s (135 k-points, light settings) to 27 s (135 k-points, spin-polarised, light settings) on 4 vCPUs (AMD EPYC), summing to 2.9 min.", "r²SCAN single point, 3 runs: from 7 s (12 atoms, 432 k-points) to 22 s (24 atoms, 72 k-points, spin-polarised, light settings) on 16 vCPUs (AMD EPYC), summing to 41 s.", "r²SCAN relaxation, 3 runs (12 atoms): from 14 s to 24 s (both of those: 160 k-points, spin-polarised, 5 steps) on 16 vCPUs (AMD EPYC), summing to 60 s.", "r²SCAN single point with band energies (12 atoms, 192 k-points, bands at 175 k-points): 19 s on 16 vCPUs (AMD EPYC).", "r²SCAN single point with density of states (12 atoms, 72 k-points, 576-point k-mesh for the density of states): 14 s on 16 vCPUs (AMD EPYC).", "r²SCAN+SOC single point with density of states (12 atoms, 72 k-points, 576-point k-mesh for the density of states): 34 s on 16 vCPUs (AMD EPYC).", "Together these used 57 vCPU-minutes."]}}